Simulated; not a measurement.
{"formula": "TiAl", "space_group": "Cmcm", "property": "plasma frequency and Fermi velocity", "method": {"name": "r²SCAN", "program": "The DFT code and BoltzTraP2 26.3.1", "known_error": "In our tests on 28 metals, its plasma frequencies missed the measured ones by 13% in the median and were mostly too high, most of all in the magnets Fe and FeSn, at 1.7 and 2.6 times the measured."}, "notes": ["BoltzTraP2 interpolated the bands from 509 irreducible k-points. The sums over the Fermi surface are at 300 K, without spin–orbit coupling. The plasma frequency is Drude's, unscreened. All electrons are taken to have one mean free path λ, which isn't calculated. Correlations that make electrons heavier are left out."], "caution": "The crystal's structure or ground state is in some doubt; see the notes after the results.", "values": {"plasma_frequency_eV": 4.14, "rms_fermi_velocity_1e5_m_per_s": 3.86, "resistivity_times_mean_free_path_1e-16_ohm_m2": 11.7, "lowest_plasma_frequency_eV": 3.04, "highest_plasma_frequency_eV": 5.47, "resistivity_times_mean_free_path_along_best_axis_1e-16_ohm_m2": 7.01, "resistivity_times_mean_free_path_along_worst_axis_1e-16_ohm_m2": 18.7}, "structure": {"cell": {"a": 3.002, "b": 10.435, "c": 4.172}, "sites": [["Ti", "4c", 0, 0.1672, 0.25], ["Al", "4c", 0, 0.4277, 0.25]], "relaxed_in": "r²SCAN", "starting_structure": "a calculated one from the Alexandria database"}, "ground_state": {"method": "r²SCAN", "program": "dft", "energy_above_hull_meV_per_atom": 55, "magnetic_order": "none"}, "notes_on_the_results": {"notes": ["The plasma frequency is 5.47 eV along a, 3.48 along c and 3.04 along b, with a root mean square of 4.14. On their own k-mesh, these sums have 0.72 states per eV and atom at the Fermi level.", "The resistivity times λ is 7.01 × 10⁻¹⁶ Ω m² along a, 16.6 along c and 18.7 along b, with a harmonic mean of 11.7.", "The remaining notes are on the crystal's structure and ground state.", "The crystal lies 55 meV per atom above another structure of this formula, one from the Materials Project in space group P4/mmm."]}, "run_times": {"this_property": ["r²SCAN single point with band energies, 3 runs (4 atoms, 756 k-points): from 9 s (bands at 320 k-points) to 17 s (bands at 509 k-points) on 4 vCPUs, summing to 39 s.", "BoltzTraP2, band interpolation and Boltzmann transport, 2 runs (4 atoms, 5 bands): 5 s (192 irreducible k-points) and 7 s (509 irreducible k-points) on 4 vCPUs (AMD EPYC).", "Together these used 3.4 vCPU-minutes."]}}